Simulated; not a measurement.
{"property": "migration barrier, by several methods", "host": "SiO2", "host_structure": "α-quartz", "defect": "interstitial He", "charge": 0, "unpaired_electrons": 0, "definition": "The highest point of the lowest path that was found on which the guest can travel without end in at least one direction, counted from the defect's lowest form (a form is a relaxed local minimum), at a fixed charge and spin. As for diffusion in equilibrium, the path needn't pass through that form, though a guest that starts there has to get out of it first. The guest may take a host atom's site while that atom stays beside it (within 3.3 Å for the lowest form, unless the path has a lower one, and about 4.7 Å on the way, or 0.3 Å more in the larger cell). It leaves out the energy to form the defect, and any trapping at others. That path is r²SCAN's, for travel along [0 0 1]. Only this charge was tried. It needn't be the stable one at a given Fermi level.", "in_every_method": "The structures are r²SCAN's, in fixed supercells on the host's r²SCAN lattice, and the other methods' values are at those. A method shares the doubts of those that it builds on. There is no zero-point, thermal or spin–orbit term, and the two functionals have no added dispersion term. The values are for supercells with no spin polarisation, and a state with opposite moments on two parts of the defect can be lower.", "check_against_measurements": "The only measured barriers of interstitials in oxides were of H, Li and He in TiO₂, SnO₂ and In₂O₃. The methods agreed far better with each other than with those. The search can miss a lower form or path, which no later method would mend, and a measured barrier can include trapping or be along a harder direction.", "methods": [{"method": "r²SCAN", "program": "dft", "how": "Plane-wave PAW DFT, on the host's r²SCAN lattice, with the supercell fixed and all atoms free. Forms were relaxed from many starts and joined by climbing-image elastic bands, in r²SCAN at 420 eV, in 72 sites with one mean-value k-point. The search then went on from its low forms and hops in 243 sites with the Γ point. In all it took 53 relaxations and 16 bands in r²SCAN. r²SCAN's barrier is from single points on the deciding structures, at 520 eV with one mean-value k-point. Those runs were made earlier, and aren't among the times below.", "known_error": "It missed 5 measured barriers in oxides by 0.42 eV on average (at worst 1.16 too low).", "barrier_eV": 0.28}, {"method": "HSE06", "program": "dft", "how": "r²SCAN's value, plus the change from r²SCAN to HSE06 in self-consistent single points, in 72 sites at 520 eV with one mean-value k-point.", "known_error": "It missed 5 measured barriers in oxides by 0.44 eV on average (at worst 1.17 too low).", "barrier_eV": 0.26}, {"method": "RPA+ on r²SCAN's orbitals", "program": "dft", "how": "r²SCAN's value, plus the change from r²SCAN to exact exchange with random-phase correlation and a local short-range correction, evaluated once on r²SCAN's orbitals. That is for the whole cell of 72 sites at 500 eV, without the cores' correlation, at the one k-point (½, ½, 0).", "known_error": "It missed 5 measured barriers in oxides by 0.47 eV on average (at worst 1.16 too low). Another k-point moved its change by up to 0.24 eV in a test with a small gap, and by 0.03 or less in four others.", "barrier_eV": 0.27, "each_run_with_its_scf": ["15.2 minutes on 32 vCPUs, with 14 GiB", "13.3 minutes on 32 vCPUs, with 14 GiB"]}, {"method": "RPA+ on HSE06's orbitals", "program": "dft", "how": "HSE06's value, plus the change from HSE06 to exact exchange with random-phase correlation and a local short-range correction, evaluated once on HSE06's orbitals. That is for the whole cell of 72 sites at 500 eV, without the cores' correlation, at the one k-point (½, ½, 0).", "known_error": "It missed 5 measured barriers in oxides by 0.47 eV on average (at worst 1.16 too low). Other k-points moved its change by up to 0.05 eV in five hops in Si and Ge.", "barrier_eV": 0.27, "each_run_with_its_scf": ["17.3 minutes on 32 vCPUs, with 17 GiB", "18.6 minutes on 32 vCPUs, with 17 GiB"]}, {"method": "CCSD(T) embedded in RPA+", "program": "dft", "how": "The value in RPA+ on HSE06's orbitals, plus the change when coupled cluster with singles, doubles and perturbative triples replaces it for 58 electrons on and around 1 He, 7 O and 2 Si, in the same cell and at the same k-point. It keeps about 8 to 11 virtual natural orbitals for each occupied one, with an MP2 correction for more. The rest of the crystal stays in RPA+.", "known_error": "It missed 5 measured barriers in oxides by 0.46 eV on average (at worst 1.13 too low). A larger region or more virtual orbitals moved it by up to 0.03 eV in five simple closed-shell hops.", "barrier_eV": 0.27, "each_run_with_its_scf_and_rpa": ["50.9 minutes on 32 vCPUs, with 36 GiB", "62.2 minutes on 32 vCPUs, with 37 GiB"]}], "warnings_in_those_runs": {"correlation_precision": "With these settings, the correlated method runs partly below double precision."}, "structures": {"about": "r²SCAN's places in the smaller cell, in Å, of the atoms near the change, at the minimum and then at the saddle, where like atoms are paired by nearness. The saddle needn't lie beside the minimum, so the arrows needn't show a single hop, and an atom's periodic image may be nearer to the guest than the place that is shown. A star marks CCSD(T)'s region.", "unit_cell_ang": [[4.921, 0.0, 0.0], [-2.46, 4.262, 0.0], [0.0, 0.0, 5.416]], "supercell_ang": [[9.842, 0.0, 0.0], [-4.921, 8.523, 0.0], [0.0, 0.0, 10.833]], "atoms": ["He* 0.00 0.00 0.00 → 0.71 1.41 0.92", "O* 2.30 0.28 0.22 → 2.49 0.25 0.27", "O* 2.22 2.57 1.51 → 2.48 2.62 1.52", "O* -0.89 0.82 2.08 → -1.11 0.78 2.09", "O* -0.91 2.14 -0.23 → -1.09 2.09 -0.27", "O* -1.34 -1.10 -1.61 → -1.33 -1.00 -1.50", "O* -0.28 -1.71 1.61 → -0.27 -1.64 1.52", "O* 1.16 -0.36 -2.09 → 1.14 -0.25 -1.95", "Si* 2.17 -0.85 -0.92 → 2.22 -0.84 -0.88", "Si* -1.82 1.45 0.91 → -1.99 1.43 0.90", "Si 3.19 1.44 0.89 → 3.38 1.43 0.90", "O 1.60 -2.19 -0.22 → 1.65 -2.19 -0.22", "O -2.70 0.29 0.22 → -2.90 0.29 0.23", "Si -0.34 -0.55 2.73 → -0.40 -0.54 2.69", "Si -0.31 -0.57 -2.74 → -0.30 -0.51 -2.64", "O 1.14 -0.29 3.33 → 1.07 -0.21 3.28", "Si -0.35 3.49 -0.89 → -0.39 3.41 -0.89", "O 1.12 3.21 -1.51 → 1.08 3.07 -1.47", "Si 0.66 -2.82 0.93 → 0.68 -2.80 0.92", "Si -2.78 -0.84 -0.93 → -2.84 -0.84 -0.93", "Si 2.14 3.68 2.69 → 2.21 3.70 2.69"]}, "run_times": ["r²SCAN single point, in the DFT code, 2 runs (73 atoms): 8 to 9 s each on 16 vCPUs (AMD EPYC).", "HSE06 single point, in the DFT code, 2 runs (73 atoms): 43 to 44 s each on 16 vCPUs (AMD EPYC).", "RPA+ single point, in the DFT code, 4 runs (73 atoms): 798 to 1,118 s each on 32 vCPUs (Intel Xeon).", "CCSD(T) within RPA+ single point, in the DFT code, 2 runs (73 atoms): 3,057 to 3,734 s each on 32 vCPUs (Intel Xeon)."]}